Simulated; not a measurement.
{"formula": "Ni3S2", "space_group": "R32", "property": "relaxed structure and ground state", "method": {"name": "BEEF-vdW", "program": "VASP 6.6.1", "in_general": "The crystal is relaxed with density functional theory in VASP, a plane-wave PAW code, using BEEF-vdW, a nonlocal van der Waals functional that was trained on molecules, solids and surfaces, with spin. DFT starts from a learned potential's guess (PET-MAD or PET-OMat) where that lies near the starting structure, and from the starting structure too where the guess goes far. A few collinear magnetic orders are tried wherever a moment survives, and the relaxation keeps the starting symmetry unless such an order lowers it. All this is at 0 K, for perfectly ordered crystals, without zero-point energy, spin–orbit coupling or a Hubbard U. VASP gives the energies, forces and stresses, and our own optimiser moves the atoms and the cell, with the stress corrected for the finite cutoff."}, "structure": {"cell": {"a": 5.771, "c": 7.172}, "sites": [["Ni", "9d", 0.7443, 0, 0], ["S", "6c", 0, 0, 0.2444]], "relaxed_in": "BEEF-vdW", "starting_structure": "a measured one from the Crystallography Open Database", "before_relaxation": {"space_group": "R32", "cell": {"a": 5.746, "c": 7.135}, "sites": [["Ni", "9d", 0.747, 0, 0], ["S", "6c", 0, 0, 0.245]]}}, "values": {"volume_Å3_per_atom": 13.79, "density_g_per_cm3": 5.78, "formation_energy_eV_per_atom": -0.321, "band_gap_eV": 0.0, "magnetic_order": "none"}, "measured": ["Measured at an unlisted temperature: a = 5.746 Å and c = 7.135 Å (Fleet, American Mineralogist 62, 341, 1977; COD 9000564). The relaxed volume is 1.4% larger. In the measured cell, the relaxed fractional coordinates put every atom within 0.02 Å of its measured place."], "notes_on_the_results": {"notes": ["Relaxed Ni₃S₂: space group R32, 5 atoms in the primitive cell, 13.79 Å³ per atom, 5.78 g/cm³", "Neighbours: Ni has 4 S (2 at 2.27 and 2 at 2.29 Å) and 4 Ni (2 at 2.51 and 2 at 2.56 Å). S has 6 Ni (3 at 2.27 and 3 at 2.29 Å).", "Formation energy: −0.321 eV per atom, from ferromagnetic fcc Ni (space group Fm-3m) and orthorhombic S₈ (space group Fddd).", "Magnetism: no moments. No lower state came from starting with parallel spins.", "Band gap (BEEF-vdW): none, so it is a metal. The density of states at the Fermi level, averaged over about 0.1 eV, is 0.45 per eV per atom."]}, "run_times": {"this_calculation": ["The learned potential PET-OMat, first guess at the structure, which DFT may not use (5 atoms): 16 s on 4 vCPUs (Intel Xeon).", "VASP, BEEF-vdW single point, 4 runs (5 atoms): from 21 s (500 k-points, light settings) to 72 s (500 k-points, spin-polarised, light settings) on 16 vCPUs, summing to 2.6 min.", "The learned potential PET-OMat, finite-difference Hessian to precondition DFT's relaxation (5 atoms): 10 s on 4 vCPUs (Intel Xeon).", "VASP, BEEF-vdW relaxation (5 atoms, 320 k-points, 3 steps): 74 s on 16 vCPUs (AMD EPYC).", "VASP, BEEF-vdW single point with band energies (5 atoms, 686 k-points, bands at 182 k-points): 95 s on 16 vCPUs (AMD EPYC).", "Together these used 88 vCPU-minutes."]}}